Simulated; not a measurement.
{"formula": "ThOTe", "space_group": "P4/nmm", "property": "orbital make-up of the electronic states", "method": {"name": "r²SCAN, with Löwdin's projections of the states", "program": "our DFT code", "known_error": "In our tests on 61 crystals, our DFT code and VASP agreed within 0.05 eV on a centre and 1 point on a share nine times in ten, but another choice of orbitals often changes a share by 10 to 60% of itself, and typically moves a centre by 0.1 eV, or by 0.3 for an early metal's d and 0.7 for a metal's p."}, "notes": ["Our DFT code projects the states on free atoms' orbitals, made orthogonal by Löwdin's method, and our own script averages over energy, so counts and shares are approximate.", "A shell's centre is the mean energy of the middle 80% of its filled states, over all its element's atoms, and its marks are the means around their 10% and 90% points. Its count includes its share of the bonds, so a formally empty shell has one too.", "What a shell has below the lowest energy that is counted, as in the 2s bands of N, O and F, is left out, so its count can be short.", "Energies are from the valence-band top, and states are counted down to −12 eV, or −17 for Te 5s. A shell may have gaps between its marks, so its centre is a mean and needn't be a level. Weight in a distant band can pull a mark far out, and the centre too.", "The shares of the highest filled and the lowest empty state are means over any states that are degenerate with them. Those within 0.3 eV can differ, since a flatter band nearby can outweigh that state.", "In reality the 5f states of Th are much changed by spin–orbit coupling and by correlation, which are left out, so their figures are only a rough guide.", "The rest of the states lies in shells that aren't named, such as most elements' outer s, or in no orbital, as between the atoms. Most metals' empty p shells aren't projected on, so their neighbours' counts and shares take in part of that weight.", "The d shell of Th is wide enough to take in part of the neighbours' states, so its weight in the filled states can be too high.", "The f shell of Th is empty in the free atom, so its count is mixed in from other states, and its weight in the filled states depends much on the projection.", "r²SCAN puts the empty f levels of Th too low, so their share of the lowest empty states can be too high.", "These states are calculated without spin–orbit coupling, which would split Te 5p, Th 5f and Th 6d.", "The remaining notes are on the crystal's structure and ground state.", "With spin–orbit coupling a gap in r²SCAN is usually too narrow, so it needn't be nearer the real one than the gap without."], "caution": "The crystal's structure or ground state is in some doubt; see the notes after the results.", "structure": {"origin_choice": 2, "cell": {"a": 4.041, "c": 8.969}, "sites": [["Th", "2c", 0.25, 0.25, 0.1466], ["O", "2a", 0.75, 0.25, 0], ["Te", "2c", 0.25, 0.25, 0.6724]], "relaxed_in": "r²SCAN", "starting_structure": "a measured one from the Crystallography Open Database"}, "values": {"filled_shells": {"Th 6d": {"electrons_per_atom": 1.8, "centre_eV": -4.05, "lower_mark_eV": -8.1, "upper_mark_eV": -1.0}, "Th 5f": {"electrons_per_atom": 0.6, "centre_eV": -2.88, "lower_mark_eV": -5.5, "upper_mark_eV": -0.7}, "O 2p": {"electrons_per_atom": 4.7, "centre_eV": -5.02, "lower_mark_eV": -5.8, "upper_mark_eV": -3.6}, "Te 5s": {"electrons_per_atom": 1.7, "centre_eV": -10.13, "lower_mark_eV": -10.5, "upper_mark_eV": -8.4}, "Te 5p": {"electrons_per_atom": 4.4, "centre_eV": -1.62, "lower_mark_eV": -2.9, "upper_mark_eV": -0.7}}, "shares_within_0.3_eV_of_the_valence_band_top_percent": {"Te 5p": 73, "Th 6d": 10, "Th 5f": 8, "O 2p": 6, "the rest": 3}, "shares_within_0.3_eV_of_the_conduction_band_bottom_percent": {"Th 6d": 49, "Th 5f": 40, "Te 5p": 3, "the rest": 8}, "shares_of_the_highest_filled_state_percent": {"Te 5p": 75, "Th 6d": 9, "O 2p": 7, "Th 5f": 6, "the rest": 2}, "shares_of_the_lowest_empty_state_percent": {"Th 6d": 55, "Th 5f": 36, "the rest": 9}}, "ground_state": {"method": "r²SCAN", "program": "our DFT code", "energy_above_hull_meV_per_atom": 0, "magnetic_order": "none"}, "notes_on_the_results": {"notes": ["The remaining notes are on the crystal's structure and ground state.", "The crystal's relaxation moved far from the starting structure.", "Its volume ends 14% larger and its cell's c ends 19% longer than in the measured structure from which it began, which is beyond the usual error.", "At its size, the gap in r²SCAN is typically 20 to 40% too narrow, by our tests, and can be under half the real one."]}, "run_times": {"this_property": ["Our DFT code, r²SCAN single point with density of states (6 atoms, 108 k-points, 1,372-point k-mesh for the density of states): 40 s on 4 vCPUs (Intel Xeon)."]}}